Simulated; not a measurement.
{"formula": "KCN", "space_group": "Pmmn", "property": "the elastic constants, and the bulk, shear and Young's moduli", "method": {"name": "small strains, starting from the crystal as relaxed in vdW-DF2", "program": "VASP 6.6.1", "run_in": "vdW-DF2", "as_run": ["VASP strained the relaxed crystal, in vdW-DF2."], "by_quantity": ["bulk modulus: vdW-DF2, Hill's mean", "elastic constant C₁₁, elastic constant C₁₂, elastic constant C₁₃, elastic constant C₃₃, elastic constant C₄₄, elastic constant C₆₆: vdW-DF2; in the model cell's axes, which needn't be the real crystal's"], "in_general": "The cell is strained slightly along each independent direction, its atoms are relaxed, and the elastic constants are read from the stresses, in the ground state's own method and magnetic order. The moduli are Hill's means for a dense polycrystal at 0 K. They say how a perfect crystal gives at first, and nothing of when it yields or breaks. Our DFT code, VASP or ABINIT gives the forces and stresses, and our own scripts fit the constants to them. Outside our DFT code they also relax the atoms, and they correct VASP's stress for its cutoff.", "caveats": ["At room temperature it is cubic, with its CN ions oriented at random. This is the ordered orthorhombic form that it takes when cold."]}, "notes": ["VASP strained the relaxed crystal, in vdW-DF2."], "caution": "Some of these results are doubtful; see the notes after them.", "structure": {"origin_choice": 2, "cell": {"a": 4.193, "b": 6.152, "c": 5.338}, "sites": [["K", "2a", 0.25, 0.25, 0.224], ["C", "2b", 0.25, 0.75, 0.3616], ["N", "2b", 0.25, 0.75, 0.1414]], "relaxed_in": "vdW-DF2", "starting_structure": "a calculated one from the Materials Cloud three-dimensional crystals database, as copied in the data set Massive Atomic Diversity"}, "values": {"bulk_modulus_in_GPa": 18, "shear_modulus_in_GPa": 6, "Young's_modulus_in_GPa": 16}, "notes_on_the_results": {"notes": ["Elastic constants in GPa (atoms relaxed under strains of about 1%, x along a and y in the plane of a and b): C₁₁ = 29.4, C₁₂ = 3.6, C₁₃ = 21.8, C₂₂ = 36.8, C₂₃ = 5.1, C₃₃ = 43.0, C₄₄ = 1.8, C₅₅ = 6.3, C₆₆ = 4.4.", "A polycrystal, by Hill's mean: bulk modulus 18.3 GPa, shear modulus 6.0 GPa, Young's modulus 16.3 GPa, Poisson's ratio 0.35. The crystal is so anisotropic that the mean is only a rough guide, since Reuss's and Voigt's bounds put the shear modulus between 4.3 and 7.7 GPa."]}, "run_times": {"this_calculation": ["The learned potential PET-OMat, finite-difference Hessian to precondition DFT's relaxation, 7 runs (6 atoms): 7 to 8 s each on 4 vCPUs (AMD EPYC), summing to 51 s.", "VASP, vdW-DF2 relaxation in a fixed cell for the elastic constants, 7 runs (6 atoms, 144 k-points): from 53 s (2 steps) to 3.3 min (4 steps) on 16 vCPUs, summing to 15 min.", "Together these used 4.0 vCPU-hours."]}}